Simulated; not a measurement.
{"formula": "W", "space_group": "Pm-3n", "property": "shifts of the vibrations at Γ with pressure", "method": {"name": "harmonic modes at Γ, from force constants by perturbation theory in r²SCAN, in cells with 2% less and more volume, with the shape and atoms relaxed", "program": "The DFT code, with our own scripts for the modes and their slopes", "known_error": "In our only test on a metal, Sb, the slope was nearly twice the measured one, while in 14 insulators without moments, half of 62 measured slopes, all under 10 cm⁻¹ per GPa, were met within 0.4."}, "notes": ["A Grüneisen parameter is −d ln ν/d ln V, and a slope is that times the frequency over the bulk modulus, both at zero pressure and 0 K.", "In our tests, two codes' Grüneisen parameters differed by up to 0.15 for lines above 170 cm⁻¹, and mostly by up to 0.4 for those from 90 to 150, and none under 90 was compared. For a line near 90 cm⁻¹ that pressure softens fast, they were −5.9 and −4.4.", "The k-points can move a metal's low modes far: in our tests a denser mesh raised one by half in one metal, and made a large imaginary one real in another.", "The values leave out spin–orbit coupling.", "The remaining notes are on the crystal's structure and ground state.", "A real form can lie above another if it is made at high pressure or temperature. DFT can also misrank two forms, as r²SCAN puts rutile above anatase, and hcp Co above bcc."], "caution": "Some of these results are doubtful; see the notes after them.", "structure": {"cell": {"a": 5.054}, "sites": [["W", "2a", 0, 0, 0], ["W", "6c", 0.25, 0, 0.5]], "relaxed_in": "r²SCAN", "starting_structure": "a calculated one from the Open Quantum Materials Database"}, "values": {"highest_mode_slope_cm-1_per_GPa": 1.7, "highest_mode_gruneisen_parameter": 2.12, "least_gruneisen_parameter_of_modes_from_50_cm-1": 1.1, "modes": [{"frequency_cm-1": 101, "symmetry": "T1u", "allowed_in": "infrared", "gruneisen_parameter": 1.8, "slope_cm-1_per_GPa": 0.6}, {"frequency_cm-1": 137, "symmetry": "T2u", "allowed_in": "neither Raman nor infrared", "gruneisen_parameter": 1.1, "slope_cm-1_per_GPa": 0.5}, {"frequency_cm-1": 138, "symmetry": "T1g", "allowed_in": "neither Raman nor infrared", "gruneisen_parameter": 1.4, "slope_cm-1_per_GPa": 0.6}, {"frequency_cm-1": 146, "symmetry": "T2g", "allowed_in": "Raman", "gruneisen_parameter": 1.6, "slope_cm-1_per_GPa": 0.8}, {"frequency_cm-1": 190, "symmetry": "T1u", "allowed_in": "infrared", "gruneisen_parameter": 1.88, "slope_cm-1_per_GPa": 1.1}, {"frequency_cm-1": 201, "symmetry": "T2u", "allowed_in": "neither Raman nor infrared", "gruneisen_parameter": 2.14, "slope_cm-1_per_GPa": 1.4}, {"frequency_cm-1": 251, "symmetry": "A2g", "allowed_in": "neither Raman nor infrared", "gruneisen_parameter": 2.04, "slope_cm-1_per_GPa": 1.6}, {"frequency_cm-1": 253, "symmetry": "Eg", "allowed_in": "Raman", "gruneisen_parameter": 2.12, "slope_cm-1_per_GPa": 1.7}], "bulk_modulus_GPa": 315}, "measured": ["Measured on W (bcc, Im-3m): bulk modulus 311 GPa (single crystal, 300 K, adiabatic).", "Measured on W (bcc, Im-3m): bulk modulus 311 GPa."], "ground_state": {"method": "r²SCAN", "program": "dft", "energy_above_hull_meV_per_atom": 111, "magnetic_order": "none"}, "notes_on_the_results": {"notes": ["If it's really a metal, free electrons largely hide the infrared lines.", "A separate calculation of its harmonic spectrum, by frozen waves, found no imaginary mode at its own wavevectors.", "The remaining notes are on the crystal's structure and ground state.", "The crystal lies 111 meV per atom above another structure of this formula, a measured one (COD 9006486) in space group Im-3m."]}, "run_times": {"this_property": ["r²SCAN relaxation in a fixed cell, 3 runs (8 atoms, 686 k-points, 1 step): 16 to 20 s each on 4 vCPUs (AMD EPYC), summing to 55 s.", "r²SCAN DFPT Γ-point phonons with their ground state, 3 runs (8 atoms, 686 k-points): 2.6 to 3.4 min each on 16 vCPUs, summing to 8.6 min.", "Together these used 2.4 vCPU-hours."]}}